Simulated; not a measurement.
{"formula": "LaMgIn6", "space_group": "P4/mmm", "property": "orbital make-up of the electronic states", "method": {"name": "r²SCAN, with Löwdin's projections of the states", "program": "our DFT code", "known_error": "In our tests on 61 crystals, our DFT code and VASP agreed within 0.05 eV on a centre and 1 point on a share nine times in ten, but another choice of orbitals often changes a share by 10 to 60% of itself, and typically moves a centre by 0.1 eV, or by 0.3 for an early metal's d and 0.7 for a metal's p."}, "notes": ["Our DFT code projects the states on free atoms' orbitals, made orthogonal by Löwdin's method, and our own script averages over energy, so counts and shares are approximate.", "A shell's centre is the mean energy of the middle 80% of its filled states, over all its element's atoms, and its marks are the means around their 10% and 90% points. Its count includes its share of the bonds, so a formally empty shell has one too.", "Energies are from the Fermi level, and states are counted down to −12 eV, or −17 for La 5d, In 5s and In 5p. A shell may have gaps between its marks, so its centre is a mean and needn't be a level. Weight in a distant band can pull a mark far out, and the centre too.", "Densities of states are of both spins, and are converged to about 5%, except beside narrow peaks and in dips. Those at the Fermi level are averaged over about 0.1 eV, so beside a steep edge they take in its tail.", "The rest of the states lies in shells that aren't named, such as most elements' outer s, or in no orbital, as between the atoms. Most metals' empty p shells aren't projected on, so their neighbours' counts and shares take in part of that weight.", "The d shell of La is wide enough to take in part of the neighbours' states, so its weight in the filled states and at the Fermi level can be too high.", "The f shell of La is empty in the free atom, so its count is mixed in from other states, and its weight in the filled states and at the Fermi level depends much on the projection.", "These states are calculated without spin–orbit coupling, which would split In 5p."], "values": {"filled_shells": {"La 5d": {"electrons_per_atom": 2.4, "centre_eV": -2.03, "lower_mark_eV": -5.7, "upper_mark_eV": -0.2}, "La 4f": {"electrons_per_atom": 0.1, "centre_eV": -1.22, "lower_mark_eV": -3.7, "upper_mark_eV": -0.1}, "In 5s": {"electrons_per_atom": 1.2, "centre_eV": -4.99, "lower_mark_eV": -8.1, "upper_mark_eV": -1.5}, "In 5p": {"electrons_per_atom": 2.0, "centre_eV": -2.86, "lower_mark_eV": -7.0, "upper_mark_eV": -0.5}}, "states_at_the_fermi_level_per_eV_per_atom": 0.59, "mean_states_per_eV_per_atom_in_ranges_from_the_fermi_level": {"−1.5 to 0 eV": 0.53, "−0.3 to 0 eV": 0.58, "0 to 0.3 eV": 0.54, "0 to 1.5 eV": 0.5}, "shares_at_the_fermi_level_percent": {"In 5p": 53, "La 5d": 22, "In 5s": 15, "La 4f": 3, "the rest": 9}, "states_at_the_fermi_level_per_eV_per_atom_of_its_element": {"La 5d": 1.02, "La 4f": 0.13, "In 5s": 0.12, "In 5p": 0.42}}, "structure": {"cell": {"a": 6.773, "c": 4.511}, "sites": [["La", "1a", 0, 0, 0], ["Mg", "1c", 0.5, 0.5, 0], ["In", "2f", 0, 0.5, 0], ["In", "4k", 0.2641, 0.2641, 0.5]], "relaxed_in": "r²SCAN", "starting_structure": "a calculated one from the Alexandria database"}, "ground_state": {"method": "r²SCAN", "program": "our DFT code", "energy_above_hull_meV_per_atom": 60, "magnetic_order": "none"}, "notes_on_the_results": {"notes": ["Within 1.5 eV of the Fermi level the density of states, per eV and atom and averaged over about 0.1 eV, is highest (0.61) at +1.10 eV. Within 1.5 eV of the Fermi level it is lowest (0.36) at +0.40 eV.", "The remaining notes are on the crystal's structure and ground state.", "The crystal's relaxation began in space group Cmmm with 8 atoms in the primitive cell, and ended within 0.03 Å of the higher symmetry of space group P4/mmm."]}, "run_times": {"this_property": ["Our DFT code, r²SCAN single point with density of states (8 atoms, 288 k-points, 1,500-point k-mesh for the density of states): 29 s on 16 vCPUs (AMD EPYC)."]}}